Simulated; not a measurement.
{"formula": "Ca2TaVO6", "space_group": "P2_1/c", "property": "magnetic ordering temperature, exchange couplings and magnons", "method": {"name": "r²SCAN+U (U = 1 eV on V) fit to collinear orders' energies, with a classical Monte Carlo", "program": "The DFT code and UppASD 6.0.2", "known_error": "On oxides and fluorides with a U it was mostly too low, and came within a quarter of the measured ordering temperature for 7 of 9 in our first test but only 1 of 11 in a second, where it gave 0.1 to 2 times the measured one, and it was far too high for a ferromagnetic iodide."}, "notes": ["These values belong to the calculated collinear order, which may well not be the real one, and another order would have others.", "The couplings are from the energies of collinear orders, with the relaxed crystal held. 17 runs were made, in cells of up to 40 atoms. The k-meshes have 18 to 36 points.", "The model leaves out anisotropy, which can hold a collinear order against a small gain.", "The Curie–Weiss temperature is much rougher than an ordering temperature, and can have the wrong sign where couplings compete.", "A coupling's neighbours are the number of such pairs that an atom of its first site has, on average.", "With the same couplings, quantum spins S would have mean-field and Curie–Weiss temperatures (S + 1)/S times as large as these classical ones.", "With a U the couplings and magnons may still be too strong. Classical spins order too low, which can hide that in the temperature.", "The values leave out spin–orbit coupling.", "The remaining notes are on the crystal's structure and ground state.", "In our tests on oxides, the gap in r²SCAN with a U missed measured ones by 0.5 eV on average, and was about as often too wide as too narrow.", "r²SCAN+U can choose the wrong magnetic order, or give one to a crystal that really has none."], "caution": "Some of these results are doubtful; see the notes after them.", "values": {"neel_temperature_K": null, "mean_field_temperature_K": null, "curie_weiss_temperature_K": -14, "model_keeps_the_order": false, "magnon_bandwidth_meV": null, "mean_spins_with_what_they_induce_μB": {"V": 2.0}, "chief_couplings": [{"pair": "V–V", "distance_Å": 5.44, "neighbours": 2, "spins": "opposed", "J_meV": -0.81}, {"pair": "V–V", "distance_Å": 5.47, "neighbours": 8, "spins": "half opposed", "J_meV": 0.42}, {"pair": "V–V", "distance_Å": 5.57, "neighbours": 2, "spins": "opposed", "J_meV": -1.39}, {"pair": "V–V", "distance_Å": 7.69, "neighbours": 2, "spins": "parallel", "J_meV": -0.55}, {"pair": "V–V", "distance_Å": 7.79, "neighbours": 2, "spins": "parallel", "J_meV": -0.73}]}, "structure": {"cell": {"a": 5.443, "b": 5.566, "c": 9.422, "beta": 125.26}, "sites": [["Ca", "4e", 0.2629, 0.0476, 0.7509], ["Ta", "2a", 0, 0, 0], ["V", "2d", 0.5, 0, 0.5], ["O", "4e", 0.1625, 0.0257, 0.25], ["O", "4e", 0.2476, 0.7129, 0.0484], ["O", "4e", 0.3382, 0.2066, 0.0443]], "relaxed_in": "r²SCAN+U (U = 1 eV on V)", "starting_structure": "a calculated one from the Alexandria database"}, "ground_state": {"method": "r²SCAN+U", "program": "dft", "energy_above_hull_meV_per_atom": 0, "magnetic_order": "antiferromagnetic"}, "notes_on_the_results": {"notes": ["They are fitted to E = −Σ J e·e over pairs of unit vectors, so a positive J favours parallel spins. There are 6 couplings, out to 7.8 Å, which take in those of longer bonds. The fit misses the energies by 0.04 meV per spin, where those energies span 7.2 meV per spin. One of the orders lies 1.1 meV per spin below the calculated order.", "All of one atom's couplings add up to: V +1.85 meV. In such a sum each counts as positive where it favours this order. In the model, parallel spins lie 2.7 meV per spin above this order, with the structure held.", "Cooled in UppASD, the model ends in a spiral or canted state, 1.2 meV per spin below this order. That gain is 57.3% of the cooled state's energy. In that state the V–V pairs at 5.47 Å that are opposed in this order have a mean cosine of 0.00, and the V–V pairs at 7.69 Å that are parallel in this order have a mean cosine of −1.00.", "In a classical Monte Carlo (UppASD) the cooled state orders at 8.6 K, against 17 K in mean field. Since that state isn't the collinear order that was calculated, neither of its temperatures is given as a value."]}, "run_times": {"this_property": ["r²SCAN+U single point, 16 runs (spin-polarised): from 16 s (20 atoms, 36 k-points) to 78 s (40 atoms, 3×3×3 k-mesh) on 16 vCPUs (AMD EPYC), summing to 11 min.", "r²SCAN+U single point (20 atoms, 36 k-points, spin-polarised): 44 s on 4 vCPUs (AMD EPYC).", "UppASD, classical Heisenberg Monte Carlo temperature scan with the model's ground state (4 spins and 32 couplings per cell, supercells of some thousands of spins): 41 s on 16 vCPUs (AMD EPYC).", "Together these used 3.1 vCPU-hours."]}}